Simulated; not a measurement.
{"material": "amorphous Si₉₀Li₁₀ oxide", "family": "silicate glasses and oxynitrides", "design": {"base": "Si", "second": "Li", "second_percent": 10, "third": null, "third_percent": 0, "fourth": null, "fourth_percent": 0, "nitrogen": 0}, "nominal_atomic_percent": {"Li": 3.51, "O": 64.91, "Si": 31.58}, "method": "One cell of this glass, which learned potentials quenched from the melt and DFT then relaxed. One cell's values scatter about the glass's. Springs kept the hot anions from pairing. So fast a quench leaves more disorder than a real glass has, and the composition may really crystallise or unmix. VASP then calculated the cells in r²SCAN+rVV10 at one k-point, without spin. A cell counts as relaxed if no force is over 0.15 eV/Å. A learned potential proposes how the ions follow a strain or a field, and directions in which it slides are pinned. That can leave one cell's modulus a fifth too high. The moduli are Voigt's averages, an upper bound. Neighbours are counted within 1.32 times the cation's usual distance to its three nearest anions, and their means are over the cations. The mean bond length averages each kind of bond's median. The formation energy is from the elements' crystals and molecules, whose runs had their own cutoff and k-meshes, with no correction. The electrons' responses are plain r²SCAN's. The spectrum is of independent electrons on a finer mesh, with the empty bands raised by HSE06's shift. Tauc's line is fitted where α is 30,000 to 200,000 per cm, and no gap is given where it ends well below the cells' lowest transitions. The index is at 633 nm, from ε∞ in a finite field, with that spectrum's dispersion.", "check_against_measurements": {"summary": "Against measurements on dense films and bulk glasses of oxides and oxynitrides, this method's mean error, and its root-mean-square error in a change, were: density 1% low and 5% (45 cases); Young's modulus 18% low and 21% (29 cases); index 1% high and 3% (34 cases); dielectric constant κ 3% low and 37% (76 cases); Tauc gap 13% low and 23% (31 cases, and 1 with no value). Over amorphous materials of all sorts, they were 1% high and 2% for 50 bond lengths, and 1% high and 13% for 53 coordination numbers. No formation energy or thermal conductivity was compared.", "properties": {"density": {"bar": "met", "least_change_taken_as_resolved": "12%"}, "Young's modulus": {"bar": "missed, with an error in a change of 21% (23% among films), against a bar of 11% and 64% for predicting no change", "least_change_taken_as_resolved": "26%"}, "refractive index": {"bar": "missed, with an error in a change of 4.1% among films, against a bar of 3.5% and 19% for predicting no change", "least_change_taken_as_resolved": "7%"}, "dielectric constant κ": {"bar": "missed, with an error in a change of 37% (45% among films), against a bar of 15% and 90% for predicting no change", "least_change_taken_as_resolved": "57%"}, "Tauc gap": {"bar": "missed, with an error in a change of 23%, against a bar of 9% and 39% for predicting no change", "least_change_taken_as_resolved": "26%"}, "mean bond length": {"bar": "missed, with an error in a change of 2.7% among films, against a bar of 2% and 22% for predicting no change", "least_change_taken_as_resolved": "4%"}, "mean coordination number": {"bar": "missed, with an error in a change of 13% (15% among films), against a bar of 10% and 69% for predicting no change", "least_change_taken_as_resolved": "17%"}}}, "atoms_in_the_cell": {"Li": 4, "O": 66, "Si": 32}, "density_g_per_cm3": 2.281, "youngs_modulus_gpa": 78.855, "mean_coordination": 3.972, "mean_bond_length_angstrom": 1.654, "formation_energy_ev_per_atom": -2.935, "bulk_modulus_gpa": 46.04, "shear_modulus_gpa": 32.463, "failures": [], "structure_from_the_learned_potential": {"cubic_cell_side_angstrom": 11.361, "positions_angstrom": {"Li": [[0.398, 10.781, 7.105], [2.366, 0.888, 7.197], [8.566, 5.789, 2.151], [2.975, 5.312, 0.264]], "O": [[10.031, 9.525, 6.434], [4.564, 6.517, 8.473], [3.88, 10.125, 4.642], [4.985, 8.993, 0.598], [7.152, 0.711, 10.78], [2.974, 2.976, 7.822], [7.359, 2.28, 8.521], [7.902, 10.152, 7.87], [5.23, 2.26, 10.161], [8.38, 2.297, 1.035], [4.872, 1.859, 6.362], [3.561, 3.444, 3.346], [4.23, 10.937, 2.19], [3.884, 2.196, 1.106], [3.473, 4.543, 9.842], [8.635, 7.587, 7.519], [9.619, 2.087, 7.17], [8.983, 10.797, 4.32], [7.344, 4.556, 1.208], [2.168, 8.335, 4.836], [1.102, 7.302, 2.893], [10.218, 0.658, 2.349], [8.023, 8.466, 5.154], [5.748, 8.818, 8.396], [7.832, 3.635, 6.138], [9.87, 9.15, 9.259], [5.855, 9.118, 3.093], [4.644, 4.679, 1.282], [5.796, 0.142, 8.763], [10.325, 0.105, 8.662], [2.468, 9.573, 0.665], [10.283, 8.515, 3.848], [4.126, 11.349, 10.996], [8.557, 5.939, 5.406], [10.267, 2.533, 9.652], [6.039, 2.802, 2.527], [8.135, 4.353, 3.431], [6.09, 6.835, 1.503], [5.793, 0.36, 4.172], [0.558, 2.279, 3.279], [9.477, 11.268, 11.158], [0.44, 10.369, 10.619], [10.429, 4.668, 0.073], [2.66, 1.968, 10.185], [11.327, 9.286, 1.577], [8.229, 1.942, 3.503], [10.307, 6.816, 1.676], [5.323, 4.083, 8.015], [0.789, 1.561, 7.759], [1.39, 5.674, 0.794], [1.016, 3.875, 9.773], [3.928, 8.299, 6.625], [10.229, 3.827, 4.931], [5.863, 5.421, 10.473], [3.936, 4.256, 5.78], [2.165, 10.399, 6.634], [3.715, 7.805, 2.541], [6.272, 6.993, 6.5], [3.108, 5.964, 4.074], [11.1, 4.648, 2.66], [5.664, 10.604, 6.458], [1.434, 4.133, 4.783], [7.871, 11.242, 1.881], [7.373, 1.12, 6.166], [1.233, 0.274, 1.542], [0.15, 2.397, 0.616]], "Si": [[6.452, 1.396, 9.527], [2.453, 3.325, 9.336], [3.993, 1.585, 10.991], [7.842, 7.181, 6.144], [2.988, 4.435, 4.489], [10.328, 10.558, 9.989], [6.293, 10.246, 7.905], [4.341, 3.283, 6.982], [8.048, 2.297, 7.032], [10.693, 1.673, 8.311], [6.044, 5.36, 0.743], [11.078, 8.012, 2.522], [5.886, 0.693, 5.755], [8.789, 0.488, 3.106], [8.698, 4.371, 4.972], [9.365, 9.343, 4.902], [2.542, 7.384, 3.593], [1.004, 10.223, 0.771], [11.13, 3.378, 10.731], [5.113, 7.646, 7.461], [0.133, 3.72, 3.911], [0.193, 1.454, 1.933], [7.65, 3.113, 2.343], [11.283, 5.473, 1.251], [3.941, 10.224, 0.764], [4.563, 3.249, 2.111], [4.878, 5.12, 9.206], [8.28, 0.729, 0.543], [4.979, 10.453, 3.539], [3.008, 9.365, 5.783], [9.138, 9.107, 7.802], [5.201, 8.125, 1.961]]}}, "structure_relaxed_by_dft": {"cubic_cell_side_angstrom": 11.301, "positions_angstrom": {"Li": [[0.475, 10.459, 6.966], [3.018, 0.508, 7.679], [8.303, 5.799, 1.987], [2.099, 5.343, 10.735]], "O": [[9.918, 9.684, 6.373], [4.437, 6.437, 8.352], [3.941, 10.177, 4.621], [4.963, 8.894, 0.576], [7.056, 0.619, 10.593], [3.181, 2.48, 7.707], [7.287, 2.229, 8.432], [7.878, 10.141, 8.076], [5.105, 2.235, 10.106], [8.269, 2.283, 0.924], [5.15, 1.792, 6.17], [3.414, 3.369, 3.318], [4.326, 10.891, 2.149], [3.63, 2.174, 1.01], [3.186, 4.41, 9.354], [8.732, 7.632, 7.515], [9.648, 2.252, 7.241], [8.679, 10.724, 4.232], [7.155, 4.455, 1.093], [2.204, 8.368, 4.811], [1.044, 7.271, 2.997], [10.132, 0.512, 2.436], [7.955, 8.421, 5.195], [5.702, 8.753, 8.397], [7.766, 3.576, 6.033], [10.14, 9.418, 9.028], [5.848, 8.971, 3.064], [4.467, 4.624, 1.281], [5.598, 0.167, 8.606], [10.957, 0.486, 8.621], [2.482, 9.463, 0.804], [10.258, 8.606, 3.926], [4.046, 11.238, 10.901], [8.546, 5.904, 5.394], [10.101, 2.718, 9.795], [5.864, 2.697, 2.403], [7.98, 4.342, 3.337], [6.02, 6.716, 1.428], [6.014, 0.242, 4.069], [0.485, 2.189, 3.433], [9.493, 0.112, 10.873], [0.589, 10.449, 10.676], [10.276, 4.616, 0.396], [2.511, 1.731, 9.927], [11.214, 9.172, 1.55], [8.086, 1.928, 3.364], [10.097, 6.753, 1.954], [5.329, 3.978, 7.909], [0.825, 2.776, 8.039], [1.109, 6.194, 0.6], [1.11, 3.792, 10.266], [4.073, 8.238, 6.465], [10.125, 3.85, 4.803], [5.586, 5.277, 10.347], [3.969, 4.119, 5.746], [2.319, 10.307, 6.727], [3.693, 7.689, 2.563], [6.353, 6.872, 6.614], [3.018, 5.895, 4.162], [0.192, 4.667, 2.688], [5.874, 10.453, 6.361], [1.431, 4.009, 4.959], [7.837, 11.136, 1.686], [7.615, 1.01, 6.13], [1.251, 0.183, 1.771], [0.022, 2.244, 0.799]], "Si": [[6.308, 1.388, 9.417], [2.144, 3.085, 9.033], [3.811, 1.535, 10.849], [7.881, 7.133, 6.186], [2.951, 4.343, 4.528], [10.559, 10.776, 9.856], [6.266, 10.173, 7.902], [4.425, 3.078, 6.875], [8.061, 2.299, 6.988], [10.718, 2.112, 8.424], [5.827, 5.252, 0.663], [10.97, 7.99, 2.612], [6.134, 0.598, 5.641], [8.618, 0.455, 2.995], [8.592, 4.358, 4.862], [9.22, 9.376, 4.877], [2.519, 7.318, 3.622], [1.033, 10.131, 0.897], [11.017, 3.363, 10.98], [5.125, 7.56, 7.441], [0.197, 3.695, 3.96], [0.164, 1.333, 2.111], [7.472, 3.086, 2.221], [11.2, 5.589, 1.364], [3.946, 10.14, 0.764], [4.369, 3.182, 2.038], [4.682, 4.984, 9.018], [8.217, 0.746, 0.379], [5.057, 10.36, 3.488], [3.116, 9.338, 5.74], [9.148, 9.184, 7.773], [5.153, 8.001, 1.928]]}}, "run_times": ["melt and quench on the learned potential PET-MAD-S 1.6 (102 atoms): 3,561 s on 4 vCPUs (Intel Xeon).", "r²SCAN+rVV10 relaxation in VASP, 6 runs (99 to 102 atoms): 225 to 1,760 s each on 16 vCPUs (AMD EPYC, Intel Xeon).", "r²SCAN response to a field in VASP, 4 runs (99 to 102 atoms): 804 to 1,632 s each on 16 vCPUs (AMD EPYC, Intel Xeon).", "r²SCAN response to a field in VASP (again, by damped steps, as the Born charges had missed their sum rule), 4 runs (99 to 102 atoms): 1,234 to 1,941 s each on 16 vCPUs (AMD EPYC, Intel Xeon).", "r²SCAN+rVV10 force constants in VASP, 4 runs (99 to 102 atoms): 390 to 970 s each on 16 vCPUs (AMD EPYC, Intel Xeon).", "r²SCAN+rVV10 elastic constants in VASP, 6 runs (99 to 102 atoms): 758 to 1,835 s each on 16 vCPUs (AMD EPYC, Intel Xeon).", "HSE06 levels in VASP, 4 runs (99 to 102 atoms): 113 to 241 s each on 16 vCPUs (AMD EPYC, Intel Xeon).", "r²SCAN optical spectrum in VASP, 4 runs (99 to 102 atoms): 320 to 654 s each on 16 vCPUs (AMD EPYC, Intel Xeon).", "melt and quench on the learned potential PET-MAD-S 1.6 (with VASP's single points, to correct its pressure), 5 runs (99 to 102 atoms): 6,381 to 7,759 s each on 4 vCPUs (AMD EPYC)."]}